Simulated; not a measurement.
{"formula": "PbSe", "space_group": "Fm-3m", "property": "relaxed structure and ground state", "method": {"name": "PBEsol", "program": "VASP 6.6.1", "in_general": "The crystal is relaxed with density functional theory in VASP, a plane-wave PAW code, using PBEsol, a GGA functional, with spin. DFT starts from a learned potential's guess (PET-MAD or PET-OMat) where that lies near the starting structure, and from the starting structure too where the guess goes far. A few collinear magnetic orders are tried wherever a moment survives, and the relaxation keeps the starting symmetry unless such an order lowers it. All this is at 0 K, for perfectly ordered crystals, without zero-point energy, spin–orbit coupling, a Hubbard U or long-range dispersion forces. VASP gives the energies, forces and stresses, and our own optimiser moves the atoms and the cell, with the stress corrected for the finite cutoff.", "caveats": ["Spin–orbit coupling, which is left out, may narrow or close this gap. In our tests on 186 insulators with lead, pooled over methods from PBE and r²SCAN to hybrids and G₀W₀, it took 0.3 eV off the gap in the median, and up to 1.4."]}, "values": {"volume_Å3_per_atom": 28.28, "density_g_per_cm3": 8.4, "formation_energy_eV_per_atom": -0.532, "band_gap_eV": 0.15, "least_direct_gap_eV": 0.15, "magnetic_order": "none"}, "structure": {"cell": {"a": 6.093}, "sites": [["Pb", "4a", 0, 0, 0], ["Se", "4b", 0.5, 0.5, 0.5]], "relaxed_in": "PBEsol", "starting_structure": "a measured one from the Crystallography Open Database", "before_relaxation": {"space_group": "Fm-3m", "cell": {"a": 6.121}, "sites": [["Pb", "4a", 0, 0, 0], ["Se", "4b", 0.5, 0.5, 0.5]]}}, "measured": ["Measured at 298 K: a = 6.121 Å (Noda et al., Acta Crystallographica C, 1987; COD 9011360). The relaxed volume is 1.4% smaller."], "notes_on_the_results": {"notes": ["Relaxed PbSe: space group Fm-3m, 2 atoms in the primitive cell, 28.28 Å³ per atom, 8.40 g/cm³", "Neighbours: Pb has 6 Se at 3.05 Å [PbSe₆ octahedron]. Se has 6 Pb at 3.05 Å.", "Formation energy: −0.532 eV per atom, from fcc Pb (space group Fm-3m) and trigonal Se (space group P3_121).", "Magnetism: no moments survive from a start with parallel spins.", "Band gap (PBEsol): 0.15 eV, direct, at L. Spin–orbit coupling, which is left out, may narrow or close this gap. In our tests on 186 insulators with lead, pooled over methods from PBE and r²SCAN to hybrids and G₀W₀, it took 0.3 eV off the gap in the median, and up to 1.4."]}, "run_times": {"this_calculation": ["VASP, PBEsol single point, 2 runs (2 atoms): 10 s (7×7×7 k-mesh) and 11 s (5×5×5 k-mesh, spin-polarised, light settings) on 16 vCPUs.", "The learned potential PET-OMat, finite-difference Hessian to precondition DFT's relaxation (2 atoms): 9 s on 4 vCPUs (AMD EPYC).", "VASP, PBEsol relaxation (2 atoms, 5×5×5 k-mesh, 3 steps): 18 s on 16 vCPUs (AMD EPYC).", "VASP, PBEsol single point with band energies (2 atoms, 7×7×7 k-mesh, bands at 104 k-points): 22 s on 16 vCPUs (AMD EPYC).", "Together these used 17 vCPU-minutes."]}}